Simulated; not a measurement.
{"formula": "NbS3", "space_group": "P2_1/c", "property": "self-trapping of a carrier as a small polaron", "of": {"carrier": "hole"}, "method": {"name": "r²SCAN+rVV10 supercell at one k-point, searched from several distortions in PBEsol, with the carrier's self-interaction avoided by taking its energy from an orbital of the distorted, neutral cell and its forces from a run with a twentieth of it, and corrected for the cell's size", "program": "VASP 6.6.1, with our DFT code for the permittivities, and pydefect 0.10.1 for the correction", "known_error": "In 34 cases in oxides and halides, of which only three were free holes, it agreed with measurement on whether a carrier traps itself."}, "notes": ["The supercell has 128 atoms, and its images lie 12.1 Å apart. In that cell, at one mean-value k-point, away from Γ, VASP relaxed six starting distortions with PBEsol, and then with r²SCAN+rVV10 the two lowest that stayed localised. In r²SCAN+rVV10, at that k-point, the undistorted cell's highest filled orbital is 83% on Nb and 17% on S, counting only what lies within spheres about the atoms. The hole's level is the energy of the highest filled orbital of the distorted, neutral cell."], "caution": "Some of these results are doubtful; see the notes after them.", "structure": {"cell": {"a": 6.755, "b": 4.995, "c": 18.222, "beta": 90.07}, "sites": [["Nb", "4e", 0.0973, 0.1346, 0.1723], ["Nb", "4e", 0.3508, 0.6351, 0.3231], ["S", "4e", 0.1144, 0.6348, 0.2184], ["S", "4e", 0.1328, 0.0729, 0.9184], ["S", "4e", 0.1324, 0.6701, 0.9219], ["S", "4e", 0.3661, 0.135, 0.272], ["S", "4e", 0.3763, 0.1646, 0.5928], ["S", "4e", 0.3772, 0.5673, 0.5937]], "relaxed_in": "r²SCAN+rVV10", "starting_structure": "a calculated one from the Open Quantum Materials Database"}, "values": {"trapping_energy_eV": null}, "ground_state": {"method": "r²SCAN+rVV10", "program": "our DFT code", "energy_above_hull_meV_per_atom": 21, "magnetic_order": "none"}, "notes_on_the_results": {"notes": ["Self-trapping energy: not settled, since from one starting structure its level reached the other band edge, which a semilocal gap puts too near, and the method can't follow it there.", "In the lowest localised structure that was reached in r²SCAN+rVV10, by a relaxation that didn't finish, the hole costs 0.38 eV more than a free one at the valence-band top, and its level lies 0.22 eV above that edge. That energy includes anything that the crystal would gain by the same distortion without the hole. These numbers, and the structure below, are only for information and may be wrong.", "The carrier is shared by two Nb that were already bonded, and hold 29% of its orbital each. Their bond lengthens from 3.04 to 3.20 Å. The first Nb's 8 bonds to S, of 2.50 to 2.67 Å, change by between −0.10 and +0.09 Å.", "These energies already include pydefect's correction for the cell's small size, mostly for the ions' polarisation beyond it. It lowers the hole's energy by 0.01 eV and deepens its level by 0.03 eV, but those parts depend on the supercell. The correction uses a high-frequency permittivity of 6.4 to 12.2 by axis, and a static permittivity of 6.5 to 13.2 by axis.", "The remaining notes are on the crystal's structure and ground state.", "The crystal lies 21 meV per atom above another structure of this formula, one from the Materials Project in space group P2_1/m.", "In r²SCAN+rVV10, a gap as narrow as this crystal's is often half the real one, or less."]}, "run_times": {"this_property": ["Our DFT code, r²SCAN single point (32 atoms, 16 k-points): 17 s on 4 vCPUs (AMD EPYC).", "Our DFT code, r²SCAN single point (32 atoms, 60 k-points): 17 s on 16 vCPUs (AMD EPYC).", "Our DFT code, r²SCAN single point with band energies, 3 runs (32 atoms, 40 k-points): from 16 s (bands at 9 k-points) to 35 s (bands at 97 k-points) on 16 vCPUs (AMD EPYC), summing to 74 s.", "Our DFT code, r²SCAN DFPT Γ-point phonons, permittivity and Born charges with their ground state (32 atoms, 60 k-points, further k-points of its own for the field's response): 9.7 min on 16 vCPUs (AMD EPYC).", "pydefect, finite-size charge corrections, 5 runs: 3 to 6 s each on 4 vCPUs, summing to 23 s."]}}